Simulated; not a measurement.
{"formula": "RbPuSbO6", "space_group": "Imma", "property": "effective masses", "method": {"name": "r²SCAN without spin–orbit coupling or phonons, as the bare bands' conductivity masses, averaged over each edge's carriers at 300 K", "program": "The DFT code and BoltzTraP2 26.3.1"}, "notes": ["A carrier's mass is the harmonic mean over directions.", "The distance to the next band is the least at one k-point, among the states within 0.1 eV of the edge.", "The moments are held in their order, which a real crystal may have lost at 300 K. Another order, even of nearly the same energy, can halve or double a heavy mass.", "In reality an actinide's 5f bands are much changed by spin–orbit coupling and by correlation, which are left out, so the figures for any edge that is made of them are only a rough guide.", "Coordinates of k are in the reciprocal axes of the conventional cell.", "The remaining notes are on the crystal's structure and ground state.", "A partly filled 5f shell has several states in r²SCAN, and a calculation can end in one that is up to 0.1 eV per atom above the lowest, with another gap and another ranking of the magnetic orders.", "r²SCAN puts the filled 5f levels of plutonium too high and the empty ones too low, so the real gap may be much wider than r²SCAN's, as it was by 1.5 to 2 eV in our tests of three dioxides.", "The ground state's two gaps alone don't show whether spin–orbit coupling has inverted the bands.", "With spin–orbit coupling a gap in r²SCAN is usually too narrow, unless the bands are inverted, so it needn't be nearer the real one than the gap without.", "r²SCAN can choose the wrong magnetic order, or give one to a crystal that really has none."], "caution": "Some of these results are doubtful; see the notes after them.", "values": {"electron_mass_mₑ": 1.9, "electron_masses_by_direction_mₑ": {"along b": 1.8, "along a": 1.8, "along c": 2.1}, "electron_density_of_states_mass_mₑ": 1.6, "effective_density_of_conduction_states_at_300_K_per_cm3": 5e+19, "conduction_bottom_at": "zone-boundary point k = (0, 0, 1)", "distance_to_the_next_conduction_band_of_its_spin_eV": 0.12, "hole_mass_mₑ": 6.8, "hole_masses_by_direction_mₑ": {"along b": 2.9, "along c": 15, "along a": 29}, "hole_density_of_states_mass_mₑ": 7.6, "effective_density_of_valence_states_at_300_K_per_cm3": 5.2e+20, "valence_top_at": "zone-boundary point k = (0, 0.5, 0.5)", "distance_to_the_next_valence_band_of_its_spin_eV": 0.6}, "structure": {"cell": {"a": 7.26, "b": 7.761, "c": 10.686}, "sites": [["Rb", "4e", 0, 0.25, 0.6069], ["Pu", "4a", 0, 0, 0], ["Sb", "4c", 0.25, 0.25, 0.25], ["O", "4e", 0, 0.25, 0.318], ["O", "4e", 0, 0.25, 0.9287], ["O", "16j", 0.1984, 0.0651, 0.1259]], "relaxed_in": "r²SCAN", "starting_structure": "a calculated one from the Alexandria database"}, "ground_state": {"method": "r²SCAN", "program": "dft", "energy_above_hull_meV_per_atom": 64, "magnetic_order": "antiferromagnetic"}, "notes_on_the_results": {"notes": ["The gap of these bands, 0.72 eV, is well under HSE06's, 2.37, so their edges may be other states than the real ones, or have other shapes.", "The remaining notes are on the crystal's structure and ground state.", "The ground state's moments on plutonium are the spins alone, without the orbital moments that spin–orbit coupling brings. The real moments on plutonium, and their order, may be quite different, or they may vanish."], "on_the_method": {"known_error": "We have no test on magnets or on bands as narrow as its holes', whose masses depend strongly on the functional, and whose real carriers often hop as small polarons."}}, "run_times": {"this_property": ["r²SCAN single point with band energies, 5 runs (18 atoms, 5×5×5 k-mesh, spin-polarised): from 31 s (bands at 57 k-points) to 2.3 min (bands at 320 k-points) on 16 vCPUs, summing to 7.9 min.", "BoltzTraP2, band interpolation and Boltzmann transport (18 atoms, 8 bands, 430 irreducible k-points): 7 s on 4 vCPUs (AMD EPYC).", "Together these used 2.1 vCPU-hours."]}}